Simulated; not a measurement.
{"formula": "PdCu6Zn2", "space_group": "Immm", "property": "plasma frequency and Fermi velocity", "method": {"name": "r²SCAN", "program": "The DFT code and BoltzTraP2 26.3.1", "known_error": "In our tests on 28 metals, its plasma frequencies missed the measured ones by 13% in the median and were mostly too high, most of all in the magnets Fe and FeSn, at 1.7 and 2.6 times the measured."}, "notes": ["BoltzTraP2 interpolated the bands from 2106 irreducible k-points. The sums over the Fermi surface are at 300 K, without spin–orbit coupling. The plasma frequency is Drude's, unscreened. All electrons are taken to have one mean free path λ, which isn't calculated. Correlations that make electrons heavier are left out."], "structure": {"cell": {"a": 2.658, "b": 7.827, "c": 10.646}, "sites": [["Pd", "2a", 0, 0, 0], ["Cu", "4g", 0, 0.3341, 0], ["Cu", "8l", 0, 0.3295, 0.3312], ["Zn", "4i", 0, 0, 0.3331]], "relaxed_in": "r²SCAN", "starting_structure": "a calculated one from the Alexandria database"}, "values": {"plasma_frequency_eV": 7.15, "rms_fermi_velocity_1e5_m_per_s": 9.01, "resistivity_times_mean_free_path_1e-16_ohm_m2": 9.09, "lowest_plasma_frequency_eV": 6.88, "highest_plasma_frequency_eV": 7.36, "resistivity_times_mean_free_path_along_best_axis_1e-16_ohm_m2": 8.81, "resistivity_times_mean_free_path_along_worst_axis_1e-16_ohm_m2": 9.25}, "ground_state": {"method": "r²SCAN", "program": "dft", "energy_above_hull_meV_per_atom": 77, "magnetic_order": "none"}, "notes_on_the_results": {"notes": ["The plasma frequency is 7.36 eV along c, 7.21 along b and 6.88 along a, with a root mean square of 7.15. On their own k-mesh, these sums have 0.30 states per eV and atom at the Fermi level.", "The resistivity times λ is 8.81 × 10⁻¹⁶ Ω m² along b, 9.21 along a and 9.25 along c, with a harmonic mean of 9.09."]}, "run_times": {"this_property": ["r²SCAN single point with band energies (9 atoms, 375 k-points, bands at 121 k-points): 20 s on 4 vCPUs (Intel Xeon).", "r²SCAN single point with band energies, 8 runs (9 atoms, 375 k-points): from 10 s (bands at 702 k-points) to 23 s (bands at 320 k-points) on 16 vCPUs, summing to 2.2 min.", "BoltzTraP2, band interpolation and Boltzmann transport, 4 runs (9 atoms, 7 bands): from 8 s (121 irreducible k-points) to 26 s (2,106 irreducible k-points) on 4 vCPUs (AMD EPYC), summing to 56 s.", "Together these used 40 vCPU-minutes."]}}